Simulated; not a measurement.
{"formula": "LaSc2Al", "space_group": "P4/mmm", "property": "optical response and colour of a metal", "method": {"name": "r²SCAN", "program": "dft", "known_error": "In our tests on 21 metals, its reflectance near 633 nm missed the measured one by 4 percentage points in the median, but by 19 to 28 in copper, TiN and AuAl₂, and in an earlier test by 38 in VN."}, "notes": ["The spectrum is that of independent particles, without local fields or spin–orbit coupling. The free electrons' damping isn't calculated, but taken as 0.1 eV. The transitions between bands are smeared by 0.1 eV, and their lifetimes, which would smooth peaks and dips, are left out.", "A reflectance is a flat surface's at normal incidence, and the colour is that of its mirror reflection in daylight. They and ε are means over polarisations. The film is free-standing and has that mean ε, and the sunlight is AM1.5G. The sphere is far smaller than the wavelength, and a value for a range is a mean over photon energy.", "These are the figures of the magnetic order that is given, and can change much with that order. The plasma energy and colour can be far off if the moments are false. r²SCAN misplaces the f levels of La, so the transitions from or to them are unreliable.", "The lowest plasmon is taken as the first energy at which ε₁ rises through zero with an ε₂ under 2, or under 5 if that zero is sharp. The strongest peak of energy loss can lie far higher. Over 8 eV ε₁ often grazes zero, so the plasmon can be many eV wide, and another zero could have counted. Its energy hasn't been tested against measurement."], "caution": "The crystal's structure or ground state is in some doubt; see the notes after the results.", "structure": {"cell": {"a": 3.382, "c": 8.727}, "sites": [["La", "1a", 0, 0, 0], ["Sc", "2h", 0.5, 0.5, 0.3013], ["Al", "1b", 0, 0, 0.5]], "relaxed_in": "r²SCAN", "starting_structure": "a calculated one from the Alexandria database"}, "values": {"unscreened_plasma_energy_of_free_electrons_eV": 3.21, "polarisation_of_plasmon_and_onset": "across c", "lowest_plasmon_eV": 12.29, "interband_onset_eV": null, "reflectance_percent": {"450 nm": 64, "550 nm": 61, "633 nm": 62, "650 nm": 63}, "permittivity_at_633_nm": {"ε1": -7.1, "ε2": 23}, "interband_ε2": {"0.5 eV": 57, "0.75 eV": 58, "1 eV": 47, "1.25 eV": 37, "1.5 eV": 29, "2 eV": 22, "3 eV": 9.6, "5 eV": 6.0}, "plasmonic_quality_−ε1/ε2_at_633_nm": 0.3, "colour_CIELAB": {"L*": 83, "a*": 1, "b*": -2, "C*": 2}, "sunlight_absorbed_by_an_opaque_piece_percent": 36, "daylight_through_a_10_nm_film_percent": 20, "width_of_hyperbolic_range_eV": null, "absorption_of_a_small_sphere_in_water_um2_per_um3": {"400 to 700 nm": 16, "700 to 1350 nm": 4.3}, "mean_interband_ε2_from_800_to_2500_nm": 46}, "ground_state": {"method": "r²SCAN", "program": "dft", "energy_above_hull_meV_per_atom": 81, "magnetic_order": "antiferromagnetic"}, "notes_on_the_results": {"notes": ["The free electrons' plasma energy is 3.21 eV (3.4 across c and 2.8 along c). The plasmon is given for light polarised across c, where the crystal conducts best. That polarisation's ε₁ first rises through zero at 0.48 eV, but with an ε₂ of 72 that is too damped to count as a plasmon. The lowest zero that is sharp, or has little loss, is the plasmon at 12.29 eV.", "For light polarised across c, the ε₂ of the transitions between bands is already over 1 at 0.3 eV, the lowest energy that is looked at, so no onset is given. A clear window, in which it stays under 1 just above the plasmon, is looked for only where the plasmon lies under 5 eV.", "At 633 nm, depending on the polarisation, it reflects 61% across c and 65% along c, a contrast of 5 points by the unrounded values.", "The absorption of a small sphere of it in water has no strong, clear peak between 0.5 and 5 eV, but rises to 86 μm² per μm³ by 5 eV. The sphere's plasmon needs ε₁ near −3.5 and a small ε₂.", "From 0.34 eV to 1.07 eV, ε₁ is negative for one polarisation and positive for another, and that is the widest of several such stretches. But to count as hyperbolic it has to be larger in size than ε₂ in both, and no such range is 0.05 eV wide. Within that stretch it comes nearest at 0.48 eV, where ε is −0.37 + 72i across c and 12 + 53i along c.", "The order of its spins splits polarisations that the structure makes alike, so its contrast between polarisations and any hyperbolic range may owe something to that order, and aren't given as values.", "The remaining notes are on the crystal's structure and ground state.", "Only some starts reach its moments, and DFT often gives such a metal moments that the real one lacks, so this one's may not be real."]}, "run_times": {"this_property": ["r²SCAN single point with independent-particle optics (8 atoms, 1,176 k-points, 588-point k-mesh for the optics, 138 bands, k·p interpolation between the k-points, spin-polarised): 2.0 min on 16 vCPUs (AMD EPYC)."]}}